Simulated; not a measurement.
{"compound": "In2(CH2SiMe3)4(dmae)2", "formula": "C24H64In2N2O2Si4", "g_per_mol": 754.8, "ligands_with_charges_guessed_from_their_bond_lengths": {"CH2SiMe3": "C[Si](C)(C)[CH2-], bound by 1 C", "dmae": "CN(C)CC[O-], bound by 1 N and 1 O to 2 metal atoms"}, "crystal": "The start is a measured structure (at 150 K, Blake et al., 2011, doi:10.1021/om101166s; COD 4064162). As it's used here, it's in C2/c and is made of molecules, with 2 C24H64In2N2O2Si4 in a primitive cell.", "method": "Plane-wave PAW DFT in VASP 6.6.1, at 520 eV, without spin–orbit coupling. rev-vdW-DF2 relaxed the crystal, with its cell and in its starting symmetry unless a mode at Γ proved clearly unstable, and the free molecule. r²SCAN-D4, r²SCAN+rVV10 and, in all but the dearest crystals, PBE0-D4 are single points on those structures. The compound is taken to stay this crystal and to evaporate whole: melting, other crystal forms, the loss of a ligand and decomposition weren't calculated, so a value doesn't show that it can be sublimed. Each molecule is in a cube that keeps it over 9 Å from its images, with a dipole correction. The crystal's k-mesh is 2×2×1 for its energies, in a primitive cell of 9.8×10.3×21.4 Å, and repeats over at least 10.5 Å for its relaxation. PBE0's exact exchange is cut off at 7 Å in both phases. No other size of molecule was tried in the vapour. Its vibrations weren't calculated, so it has no vapour pressure, and the crystal's stability is untested.", "known_errors": ["In a check against measurements, rev-vdW-DF2 met our marks for enthalpies and temperatures, but missed our mark for changes between like compounds. They're mostly halides, carbonyls, cyclopentadienyls and β-diketonates, with no amide or alkoxide. Some vibrations, single points and gases' shapes were redone after its first scores.", "On 69 measured crystals the enthalpy's mean error was 13% in rev-vdW-DF2, 13% in r²SCAN-D4, 19% in r²SCAN+rVV10 and 11% in PBE0-D4, with biases of +8%, +3%, +17% and +3%. Part of that is the measurements', as two of one compound differ by 13% on average, in the 39 that have several. In rev-vdW-DF2 the change between 92 like pairs was off by 14 kJ/mol (81% of its mean size), with the right sign in 40 of the 53 changes of 10 kJ/mol or more.", "On 29, the kelvins at which a measured pressure is reached were off by 8%, 12%, 8% and 12%, in that order of methods, and the pressures by a mean 1.0, 1.6, 1.0 and 1.7 powers of ten. For the 16 metal-organics, hypothetical packings included, log10 of the calculated pressure over the measured one averaged +1.2, +1.9, +0.1 and +2.4, and 9 M(acac)3's entropies of sublimation were 12 to 20% too high, which r²SCAN+rVV10's high enthalpies offset.", "Hypothetical packings were off by 24% in 25 enthalpies and 15% in 6 temperatures, in rev-vdW-DF2. The worst temperature, ZrBr4's, was off by -44%.", "A second DFT program, our DFT code, repeated 44 early crystals' static energies on the same structures. It differed by a mean 1.5% in r²SCAN+rVV10, but was always lower in rev-vdW-DF2: by 4 to 7% for compounds with carbon, and by up to 18% for halides.", "In small crystals, 680 eV (six tested) or finer grids (five) moved the static energies by 0.6% at most. Another 3 Å on the least vacuum and the mesh's least repeat (eleven) moved them by up to 0.3%, or 2% in SbI3. A larger cell for the vibrations moved six crystals' entropies by up to 1.6%, and their lowest optical modes by up to 7%, but in 39 whose first cell had forces of over 0.04 eV/Å it moved the entropy by up to 6%, and in 17 of those a low mode by 10 to 58%. ", "For a random 30 early molecules of over 35 atoms, a longer search of the gas's shapes, from another seed, gained at most 0.6 kJ/mol (0.3% of the static energy). "], "spin": {"net_unpaired_electrons": "0", "about": "No other spin of the crystal's own molecule was calculated. The monomer's spin was chosen separately."}, "sublimation": [{"change": "In2(CH2SiMe3)4(dmae)2, crystal → In2(CH2SiMe3)4(dmae)2, gas", "static_energy_kJ_per_mol": {"rev-vdW-DF2": 167.6, "r²SCAN-D4": 146.7, "r²SCAN+rVV10": 167.2, "PBE0-D4": 144.3, "range": "23.3 kJ/mol, 15% of their mean size"}, "enthalpy_at_298_K_kJ_per_mol_guessed_as_2RT_less": {"rev-vdW-DF2": 162.6, "r²SCAN-D4": 141.8, "r²SCAN+rVV10": 162.2, "PBE0-D4": 139.4, "range": "23.2 kJ/mol, 15% of their mean size"}}, {"change": "1/2 In2(CH2SiMe3)4(dmae)2, crystal → InC12H32NOSi2 (the monomer), gas", "static_energy_kJ_per_mol": {"rev-vdW-DF2": 153.8, "r²SCAN-D4": 148.8, "r²SCAN+rVV10": 161.0, "PBE0-D4": 146.5, "range": "14.5 kJ/mol, 10% of their mean size"}, "enthalpy_at_298_K_kJ_per_mol_guessed_as_2RT_less": {"rev-vdW-DF2": 148.8, "r²SCAN-D4": 143.9, "r²SCAN+rVV10": 156.1, "PBE0-D4": 141.6, "range": "14.5 kJ/mol, 10% of their mean size"}}], "parts_of_the_first_static_energy_kJ_per_mol": {"parting_the_rigid_molecules_in_rev-vdW-DF2": 174.8, "their_relaxing_in_the_gas_in_rev-vdW-DF2": -7.3, "the_D4_term_of_r²SCAN-D4": 108.6, "the_D4_term_of_PBE0-D4": 165.6}, "in_rev-vdW-DF2": {"mean_bonds_Å": {"measured": {"In–O": 2.192, "In–C": 2.173, "In–N": 2.563}, "relaxed_crystal": {"In–O": 2.228, "In–C": 2.191, "In–N": 2.583}, "gas": {"In–O": 2.232, "In–C": 2.19, "In–N": 2.63}}, "crystal": {"density_g_per_cm3": 1.326, "short_contacts_between_molecules_Å": {"H···H": 2.12, "C···H": 2.8, "C···C": 3.75}, "space_group": "C2/c", "hall_symbol": "-C 2yc", "cell_Å_and_degrees": [9.796, 18.23, 21.379, 90.0, 98.043, 90.0], "fractional_sites": "In 0.4156 0.2091 0.6710; Si 0.2034 0.3636 0.6558; Si 0.1980 0.0648 0.6129; O 0.6194 0.2223 0.7273; N 0.6030 0.1962 0.5979; C 0.7408 0.1993 0.7043; C 0.6518 0.2682 0.5799; C 0.5597 0.1518 0.5414; C 0.7090 0.1581 0.6416; C 0.2688 0.3998 0.7370; C 0.0453 0.3052 0.6587; C 0.1479 0.4447 0.6028; C 0.0483 0.0601 0.6594; C 0.1516 0.1325 0.5464; C 0.7201 0.4723 0.5754; C 0.3431 0.3115 0.6249; C 0.3591 0.0923 0.6650; H 0.8024 0.1618 0.7382; H 0.8075 0.2473 0.6985; H 0.5722 0.2942 0.5457; H 0.6721 0.3039 0.6216; H 0.7481 0.2631 0.5583; H 0.4765 0.1805 0.5109; H 0.6460 0.1420 0.5138; H 0.5211 0.0983 0.5551; H 0.8052 0.1513 0.6200; H 0.6694 0.1029 0.6501; H 0.3558 0.4375 0.7340; H 0.3078 0.3545 0.7688; H 0.1890 0.4303 0.7579; H 0.0023 0.2851 0.6112; H 0.9639 0.3373 0.6769; H 0.0675 0.2570 0.6896; H 0.1093 0.4272 0.5542; H 0.2347 0.4826 0.6002; H 0.0644 0.4754 0.6207; H 0.0266 0.1140 0.6792; H 0.9538 0.0418 0.6291; H 0.0689 0.0211 0.6989; H 0.2369 0.1396 0.5183; H 0.0613 0.1133 0.5137; H 0.1269 0.1869 0.5644; H 0.8015 0.4746 0.5446; H 0.7500 0.4300 0.6117; H 0.6240 0.4542 0.5462; H 0.4354 0.3468 0.6275; H 0.3131 0.2973 0.5746; H 0.3562 0.0749 0.7143; H 0.4491 0.0647 0.6497"}, "gas": {"In2(CH2SiMe3)4(dmae)2": {"search": "The learned potential OrbMol-v2 relaxed 40 shaken starts, with any groups turned, and no other isomer tried. DFT relaxed the shape that it has in the crystal's start, and the potential's lowest. They ended within 0.3 kJ/mol.", "ligand_atoms_at_bonding_distance": "In has 2 C and 1 N and 2 O (×2)", "dipole_D": 1.43, "structure_Å": "In -0.632 1.663 0.223; In 0.642 -1.639 -0.343; Si -2.727 1.128 2.945; Si -2.585 3.470 -2.038; Si 2.272 -2.265 2.663; Si 2.978 -2.490 -2.794; O 1.211 0.473 0.262; O -1.221 -0.499 -0.133; N 1.436 3.278 0.398; N -1.377 -3.129 -1.130; C 2.484 1.048 0.085; C -2.433 -0.921 -0.714; C 1.879 3.415 1.790; C 1.217 4.599 -0.192; C -2.026 -3.781 0.013; C -1.027 -4.126 -2.143; C 2.388 2.494 -0.404; C -2.217 -2.067 -1.703; C -2.304 -0.703 3.093; C -4.224 1.344 1.816; C -3.201 1.778 4.655; C -4.181 2.468 -2.125; C -2.732 4.701 -0.611; C -2.420 4.461 -3.638; C 1.773 -0.622 3.440; C 3.932 -2.074 1.785; C 2.494 -3.541 4.039; C 2.940 -4.181 -1.951; C 4.535 -1.584 -2.238; C 3.094 -2.779 -4.658; C -1.260 2.071 2.274; C -1.114 2.338 -1.810; C 0.957 -2.829 1.461; C 1.454 -1.489 -2.377; H 3.077 0.487 -0.666; H 3.063 1.010 1.033; H -3.153 -1.234 0.073; H -2.920 -0.094 -1.271; H 1.139 4.004 2.349; H 1.963 2.429 2.265; H 2.863 3.927 1.850; H 0.453 5.139 0.387; H 2.148 5.205 -0.195; H 0.865 4.495 -1.228; H -1.363 -4.563 0.409; H -2.213 -3.054 0.814; H -2.991 -4.245 -0.282; H -0.345 -4.871 -1.708; H -1.927 -4.654 -2.525; H -0.523 -3.640 -2.990; H 3.400 2.960 -0.394; H 2.023 2.502 -1.445; H -3.203 -2.468 -2.031; H -1.695 -1.683 -2.596; H -1.553 -0.870 3.882; H -1.880 -1.067 2.143; H -3.193 -1.305 3.344; H -4.464 2.411 1.670; H -5.117 0.859 2.243; H -4.051 0.901 0.822; H -3.486 2.842 4.613; H -2.358 1.688 5.360; H -4.052 1.220 5.078; H -4.383 1.929 -1.186; H -5.044 3.127 -2.316; H -4.141 1.727 -2.940; H -1.840 5.345 -0.539; H -3.604 5.361 -0.749; H -2.853 4.187 0.357; H -1.508 5.080 -3.628; H -2.357 3.793 -4.512; H -3.279 5.134 -3.790; H 0.904 -0.750 4.106; H 1.490 0.095 2.653; H 2.593 -0.192 4.040; H 4.225 -3.008 1.277; H 4.732 -1.821 2.500; H 3.901 -1.276 1.027; H 2.816 -4.514 3.633; H 1.550 -3.704 4.584; H 3.252 -3.217 4.772; H 2.069 -4.775 -2.274; H 3.844 -4.764 -2.197; H 2.893 -4.086 -0.854; H 4.572 -1.456 -1.145; H 5.438 -2.144 -2.534; H 4.600 -0.584 -2.699; H 2.211 -3.325 -5.030; H 3.146 -1.823 -5.204; H 3.987 -3.367 -4.924; H -0.373 1.857 2.896; H -1.445 3.159 2.336; H -1.239 1.411 -2.397; H -0.199 2.824 -2.191; H -0.022 -2.844 1.971; H 1.164 -3.861 1.125; H 1.640 -0.411 -2.533; H 0.625 -1.760 -3.053"}, "InC12H32NOSi2 (the monomer)": {"search": "The learned potential OrbMol-v2 relaxed 40 shaken starts, with its groups turned and its ligands swung about the metal. DFT relaxed the shape that it has in the crystal's start, and the potential's lowest. The second ended lower, by 3.5 kJ/mol.", "net_unpaired_electrons": 0, "ligand_atoms_at_bonding_distance": "In has 2 C and 1 N and 1 O", "dipole_D": 4.78, "structure_Å": "In -0.375 0.243 -0.254; Si 2.509 1.527 -1.494; Si -1.357 0.047 2.990; O 0.826 -1.377 0.342; N -1.292 -1.533 -1.604; C 0.594 -2.575 -0.341; C -0.662 -1.528 -2.935; C -2.756 -1.490 -1.736; C -0.862 -2.711 -0.807; C 3.010 1.767 0.306; C 3.295 2.888 -2.540; C 3.135 -0.149 -2.081; C -2.506 0.762 4.308; C -1.450 -1.834 3.043; C 0.413 0.576 3.362; C 0.641 1.591 -1.639; C -1.861 0.663 1.292; H 0.800 -3.445 0.319; H 1.272 -2.696 -1.219; H -0.958 -2.426 -3.511; H -0.977 -0.631 -3.487; H 0.431 -1.512 -2.836; H -3.053 -0.584 -2.283; H -3.133 -2.375 -2.284; H -3.216 -1.470 -0.738; H -1.010 -3.640 -1.397; H -1.515 -2.754 0.080; H 2.679 0.914 0.920; H 2.573 2.686 0.732; H 4.105 1.843 0.408; H 3.025 2.780 -3.603; H 4.395 2.862 -2.470; H 2.963 3.886 -2.212; H 2.818 -0.367 -3.115; H 2.752 -0.941 -1.417; H 4.236 -0.192 -2.058; H -2.229 0.409 5.315; H -2.466 1.863 4.316; H -3.553 0.468 4.126; H -0.692 -2.260 2.368; H -1.251 -2.212 4.059; H -2.444 -2.205 2.741; H 1.115 0.051 2.693; H 0.553 1.662 3.230; H 0.693 0.330 4.399; H 0.319 1.336 -2.664; H 0.264 2.606 -1.425; H -2.818 0.209 0.981; H -2.014 1.756 1.299"}}}, "run_times": ["r²SCAN single point on a molecule, to choose its spin, in VASP (98 atoms): 131 s on 32 vCPUs (Intel Xeon).", "rev-vdW-DF2 relaxation of a crystal and its cell in VASP (196 atoms): 5,917 s on 16 vCPUs (AMD EPYC).", "single points on a crystal, up to r²SCAN+rVV10, in VASP (196 atoms): 2,830 s on 16 vCPUs (AMD EPYC).", "single points on a crystal, up to PBE0, in VASP (196 atoms): 14,879 s on 32 vCPUs (AMD EPYC).", "rev-vdW-DF2 single point on a molecule in its crystal's shape, in VASP (98 atoms): 201 s on 32 vCPUs (AMD EPYC).", "a search of a molecule's shapes, with the learned potential OrbMol-v2, 3 runs (49 to 98 atoms): 180 to 493 s each on 8 vCPUs (AMD EPYC, Intel Xeon).", "rev-vdW-DF2 relaxation of a molecule in VASP, 2 runs (98 atoms): 623 to 831 s each on 32 vCPUs (AMD EPYC).", "single points on a molecule, up to r²SCAN+rVV10, in VASP (98 atoms): 813 s on 32 vCPUs (AMD EPYC).", "single points on a molecule, up to PBE0, in VASP (98 atoms): 1,992 s on 32 vCPUs (AMD EPYC).", "r²SCAN single point on a molecule, to choose its spin, in VASP (49 atoms): 48 s on 16 vCPUs (Intel Xeon).", "rev-vdW-DF2 relaxation of a molecule in VASP, 2 runs (49 atoms): 852 to 1,800 s each on 16 vCPUs (Intel Xeon).", "single points on a molecule, up to r²SCAN+rVV10, in VASP (49 atoms): 441 s on 16 vCPUs (Intel Xeon).", "single points on a molecule, up to PBE0, in VASP (49 atoms): 509 s on 16 vCPUs (Intel Xeon)."]}